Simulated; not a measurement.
{"formula": "Cr2Ru3Ir3", "space_group": "Pm", "property": "orbital make-up of the electronic states", "method": {"name": "r²SCAN, with Löwdin's projections of the states", "program": "our DFT code", "known_error": "In our tests on 61 crystals, our DFT code and VASP agreed within 0.05 eV on a centre and 1 point on a share nine times in ten, but another choice of orbitals often changes a share by 10 to 60% of itself, and typically moves a centre by 0.1 eV, or by 0.3 for an early metal's d and 0.7 for a metal's p."}, "notes": ["Our DFT code projects the states on free atoms' orbitals, made orthogonal by Löwdin's method, and our own script averages over energy, so counts and shares are approximate.", "A shell's centre is the mean energy of the middle 80% of its filled states, over all its element's atoms, and its marks are the means around their 10% and 90% points. Its count includes its share of the bonds, so a formally empty shell has one too.", "Energies are from the Fermi level, and states are counted down to −12 eV, or −17 for Cr 3d. A shell may have gaps between its marks, so its centre is a mean and needn't be a level. Weight in a distant band can pull a mark far out, and the centre too.", "Densities of states are of both spins, and are converged to about 5%, except beside narrow peaks and in dips. Those at the Fermi level are averaged over about 0.1 eV, so beside a steep edge they take in its tail.", "The rest of the states lies in shells that aren't named, such as most elements' outer s, or in no orbital, as between the atoms. Most metals' empty p shells aren't projected on, so their neighbours' counts and shares take in part of that weight.", "These states are calculated without spin–orbit coupling, which would split Ir 5d.", "The remaining notes are on the crystal's structure and ground state.", "r²SCAN puts the magnetic metals Cr, Fe and Co too low in energy beside many of their compounds, so one that has been made can seem unstable, most of all where that element is among its competing phases.", "The magnetic orders were compared without spin–orbit coupling, which is strong on Ru, and can change which is lowest.", "r²SCAN can give a metal moments that are too large, or that the real one lacks, and can choose the wrong order."], "values": {"filled_shells": {"Cr 3d": {"electrons_per_atom": 5.0, "centre_eV": -2.41, "lower_mark_eV": -5.4, "upper_mark_eV": -0.6}, "Ru 4d": {"electrons_per_atom": 7.2, "centre_eV": -3.19, "lower_mark_eV": -5.9, "upper_mark_eV": -0.9}, "Ir 5d": {"electrons_per_atom": 7.8, "centre_eV": -3.8, "lower_mark_eV": -6.1, "upper_mark_eV": -1.2}}, "states_at_the_fermi_level_per_eV_per_atom": 0.71, "mean_states_per_eV_per_atom_in_ranges_from_the_fermi_level": {"−1.5 to 0 eV": 0.97, "−0.3 to 0 eV": 0.72, "0 to 0.3 eV": 0.71, "0 to 1.5 eV": 0.96}, "shares_at_the_fermi_level_percent": {"Ru 4d": 36, "Cr 3d": 27, "Ir 5d": 25, "the rest": 12}, "states_at_the_fermi_level_per_eV_per_atom_of_its_element": {"Cr 3d": 0.76, "Ru 4d": 0.68, "Ir 5d": 0.48}}, "structure": {"cell": {"a": 5.412, "b": 4.295, "c": 5.41, "beta": 120.13}, "sites": [["Cr", "1a", 0, 0, 0], ["Cr", "1b", 0.3333, 0.5, 0.6655], ["Ru", "1a", 0.0015, 0, 0.5026], ["Ru", "1a", 0.4972, 0, 0.9965], ["Ru", "1b", 0.8355, 0.5, 0.6675], ["Ir", "1a", 0.4995, 0, 0.5017], ["Ir", "1b", 0.3303, 0.5, 0.1619], ["Ir", "1b", 0.8331, 0.5, 0.1633]], "relaxed_in": "r²SCAN", "starting_structure": "a calculated one from the Open Quantum Materials Database"}, "ground_state": {"method": "r²SCAN", "program": "our DFT code", "energy_above_hull_meV_per_atom": 17, "magnetic_order": "ferrimagnetic"}, "notes_on_the_results": {"notes": ["Within 1.5 eV of the Fermi level the density of states, per eV and atom and averaged over about 0.1 eV, is highest (1.33) at +1.20 eV. Within 1.5 eV of the Fermi level it is lowest (0.58) at −0.40 eV."]}, "run_times": {"this_property": ["Our DFT code, r²SCAN single point with density of states (8 atoms, 8×8×8 k-mesh, 2,940-point k-mesh for the density of states, spin-polarised): 2.8 min on 16 vCPUs (AMD EPYC)."]}}